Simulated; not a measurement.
{"formula": "SrYAgTe2S", "space_group": "Cmcm", "property": "band gap", "method": {"name": "HSE06, without phonons or spin–orbit coupling, but for the values that name the coupling", "program": "dft", "known_error": "In our tests on 80 compounds of Cu or Ag, HSE06 missed the measured gap by 0.35 eV on average, and was usually too narrow."}, "notes": ["The change that spin–orbit coupling makes to the gap is from HSE06 made self-consistent with it.", "Coordinates of k are in the reciprocal axes of the conventional cell."], "structure": {"cell": {"a": 4.334, "b": 14.421, "c": 10.567}, "sites": [["Ag", "4c", 0, 0.4815, 0.25], ["Sr", "4c", 0, 0.7283, 0.25], ["Y", "4a", 0, 0, 0], ["Te", "8f", 0, 0.353, 0.0559], ["S", "4c", 0, 0.0768, 0.25]], "relaxed_in": "r²SCAN+rVV10", "starting_structure": "a calculated one from the Open Quantum Materials Database"}, "values": {"band_gap_eV": 1.58, "gap_type": "indirect", "valence_top_at": "Γ", "conduction_bottom_at": "zone-boundary point k = (0, 1, 0)", "least_direct_gap_eV": 2.04, "least_direct_gap_at": "Γ", "band_gap_with_spin_orbit_eV": 1.39, "least_direct_gap_with_spin_orbit_eV": 1.85}, "ground_state": {"method": "r²SCAN+rVV10", "program": "dft", "energy_above_hull_meV_per_atom": 55, "band_gap_eV": 1.19, "band_gap_with_spin_orbit_eV": 1.03, "magnetic_order": "none"}, "run_times": {"this_property": ["HSE06 single point with band energies (12 atoms, 48 k-points, bands at 1 k-point): 28 s on 16 vCPUs (AMD EPYC).", "HSE06 single point (12 atoms, 12 k-points): 13 s on 16 vCPUs (AMD EPYC).", "HSE06+SOC single point (12 atoms, 12 k-points): 60 s on 16 vCPUs (AMD EPYC).", "Together these used 27 vCPU-minutes."]}}